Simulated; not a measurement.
{"formula": "K4Mg2PbSn", "space_group": "Amm2", "property": "Bader charges", "method": {"name": "r²SCAN, with Bader's analysis of the density", "program": "our DFT code", "known_error": "In our tests on over 100 crystals, our DFT code's and VASP's mean charges of an element differed by 0.01 e in the median, and by about 0.3 e at most, in perchlorates, where our DFT code's match a calculation with all the electrons."}, "notes": ["A Bader charge is not an oxidation state: in a salt it's usually smaller, and in an alloy it also counts how the atoms share the space.", "Our own script averages the atoms' charges, and gives any maximum of the density on a bond between two like atoms of a non-metal or metalloid to those atoms.", "The values leave out spin–orbit coupling.", "The remaining notes are on the crystal's structure and ground state.", "Without spin–orbit coupling, the gap in r²SCAN of a compound of Pb, Bi or Po can be far wider than the real one, as it is in PbTe and Bi₂Te₃."], "structure": {"cell": {"a": 6.512, "b": 11.063, "c": 8.783}, "sites": [["K", "4d", 0, 0.1703, 0], ["K", "4e", 0.5, 0.172, 0.2743], ["Mg", "4c", 0.2509, 0, 0.6403], ["Pb", "2a", 0, 0, 0.3776], ["Sn", "2b", 0.5, 0, 0.8985]], "relaxed_in": "r²SCAN", "starting_structure": "a calculated one from the Open Quantum Materials Database"}, "values": {"mean_charges_e": {"K": 0.72, "Mg": 1.02, "Pb": -2.42, "Sn": -2.5}, "mean_basin_volumes_Å3": {"K": 27.2, "Mg": 21.4, "Pb": 82.8, "Sn": 82.1}}, "ground_state": {"method": "r²SCAN", "program": "our DFT code", "energy_above_hull_meV_per_atom": 0, "magnetic_order": "none"}, "run_times": {"this_property": ["Our DFT code, r²SCAN single point with Bader charges (8 atoms, 144 k-points): 29 s on 4 vCPUs (Intel Xeon)."]}}